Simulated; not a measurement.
{"formula": "Rb2RuO4", "space_group": "Pnma", "property": "lattice thermal conductivity", "of": {"temperature_K": 300}, "method": {"name": "harmonic phonons by finite displacements in r²SCAN", "program": "Our DFT code for the forces and phonopy 4.13 for the interpolation, with our own scripts for the force constants and sums", "known_error": "In our tests of r²SCAN, 11 of 136 crystals with a measured structure had an imaginary mode, and in 7 crystals whose lowest mode was at 20i to 73i cm⁻¹, VASP's lay within 9 cm⁻¹ of it."}, "notes": ["Its magnetic state has less symmetry than its space group, as has any distortion that comes with it, which can split modes, and where it makes two kinds of one named point, the softer is listed.", "The remaining notes are on the crystal's structure and ground state.", "r²SCAN can choose the wrong magnetic order, or give one to a crystal that really has none."], "caution": "The crystal's structure or ground state is in some doubt; see the notes after the results.", "structure": {"cell": {"a": 8.098, "b": 6.219, "c": 11.041}, "sites": [["Rb", "4c", 0.007, 0.25, 0.2045], ["Rb", "4c", 0.342, 0.25, 0.9203], ["Ru", "4c", 0.2811, 0.25, 0.5778], ["O", "4c", 0.1956, 0.25, 0.4291], ["O", "4c", 0.4984, 0.25, 0.5758], ["O", "8d", 0.2024, 0.0182, 0.6513]], "relaxed_in": "r²SCAN", "starting_structure": "a calculated one from the Materials Project"}, "values": {"conductivity_W_per_m_K": null}, "ground_state": {"method": "r²SCAN", "program": "our DFT code", "energy_above_hull_meV_per_atom": 0, "magnetic_order": "antiferromagnetic"}, "notes_on_the_results": {"notes": ["No conductivity was calculated, since the Boltzmann equation needs every phonon to be real.", "There are imaginary modes at 2 of the 8 wavevectors that were calculated. The lowest calculated mode is 16i cm⁻¹ at Γ. It has 51% of its kinetic energy on O, 35% on Rb and 13% on Ru, and moves the atoms mostly along b. O moves furthest. So the crystal would probably distort at 0 K, unless zero-point motion prevents it. Heat can make such a structure stable, which harmonic phonons can't show.", "The remaining notes are on the crystal's structure and ground state.", "Learned potentials relaxed some other structures of this formula and put them higher, and DFT didn't calculate them, so one may still be lower.", "Without a U, the gap in r²SCAN of a compound with moments on an open d shell can be several times too narrow.", "The ground state leaves out spin–orbit coupling, which is strong on Ru, and can change or remove the moments, and with them the order and any gap."]}, "run_times": {"this_property": ["Our DFT code, r²SCAN single point, 190 runs (spin-polarised): from 34 s (56 atoms, 24 k-points) to 2.3 min (112 atoms, 12 k-points) on 16 vCPUs (AMD EPYC), summing to 5.0 h.", "Our DFT code, PBEsol+U single point, 3 runs (56 atoms, spin-polarised): from 14 s (12 k-points) to 27 s (40 k-points) on 16 vCPUs (AMD EPYC), summing to 57 s.", "Our DFT code, PBEsol+U search for the lowest filling of the orbitals (56 atoms, 4 k-points, spin-polarised, light settings): 37 s on 4 vCPUs (AMD EPYC).", "Our DFT code, PBEsol+U relaxation (56 atoms, 12 k-points, spin-polarised, 8 steps): 38 s on 16 vCPUs (AMD EPYC).", "Our DFT code, PBEsol+U single point with band energies, 3 runs (56 atoms, 40 k-points, spin-polarised): from 41 s (bands at 10 k-points) to 88 s (bands at 56 k-points) on 16 vCPUs (AMD EPYC), summing to 3.4 min.", "Our DFT code, PBEsol+U DFPT permittivity and Born charges with their ground state (56 atoms, 24 k-points, further k-points of its own for the field's response, spin-polarised): 3.4 min on 16 vCPUs (AMD EPYC).", "phonopy, phonon spectrum and thermal properties from given force constants (28 atoms): 8 s on 4 vCPUs (AMD EPYC).", "phonopy, phonon density of states from given force constants (28 atoms): 3 s on 4 vCPUs (AMD EPYC).", "Together these used 82 vCPU-hours."]}}